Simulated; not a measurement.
{"formula": "SrAg2SnSeS3", "space_group": "P1", "property": "electronic permittivity and Born charges", "method": {"name": "HSE06 perturbation theory, with the ions held, on the structure from r²SCAN+rVV10", "program": "dft", "known_error": "In our tests of HSE06 on 19 crystals without moments, the electronic permittivity was typically 2% from the measured one, and at worst 35% too low."}, "notes": ["The indices and the reflectance, at normal incidence, hold well below the gap and above the vibrations, and the polarisability is by Clausius and Mossotti's relation. A single permittivity is a mean over directions, and the single index and the reflectance follow from the mean electronic permittivity. The principal indices are listed lowest first, and the birefringence is their spread.", "Tensors have x along a and y in the plane of a and b, and a Born tensor is that of the atom at its site's listed position, with a row for each direction of the field. An element's sites are numbered in the structure's order.", "The structure's stability wasn't tested in HSE06.", "The values leave out spin–orbit coupling.", "The remaining notes are on the crystal's structure and ground state.", "r²SCAN+rVV10 puts Cu's and Ag's filled d levels too high, so such a compound's gap is typically 0.6 to 1.1 eV too narrow, and can close."], "caution": "Some of these results are doubtful; see the notes after them.", "structure": {"cell": {"a": 6.285, "b": 6.317, "c": 6.347, "alpha": 111.69, "beta": 113.09, "gamma": 103.3}, "sites": [["Ag", "1a", 0, 0, 0], ["Ag", "1a", 0.3934, 0.3636, -0.0029], ["Sr", "1a", 0.193, 0.6754, 0.5077], ["Sn", "1a", 0.6808, 0.1618, 0.4901], ["Se", "1a", 0.0678, 0.551, 0.9087], ["S", "1a", 0.3046, 0.1856, 0.489], ["S", "1a", 0.6654, 0.1482, 0.1009], ["S", "1a", 0.7125, 0.7953, 0.5051]], "relaxed_in": "r²SCAN+rVV10", "starting_structure": "a calculated one from the Open Quantum Materials Database"}, "values": {"electronic_permittivity": 6.21, "refractive_index": 2.49, "principal_refractive_indices": [2.335, 2.528, 2.608], "birefringence": 0.273, "reflectance_below_the_gap": 0.183, "electronic_polarisability_Å3_per_formula_unit": 29.3, "electronic_permittivity_tensor": [[6.06, -0.53, 0.18], [-0.53, 5.92, -0.08], [0.18, -0.08, 6.66]], "born_charges_e": [{"site": "Ag1", "mean": 1.15, "tensor": [[1.14, -0.43, 0.1], [-0.38, 1.06, -0.1], [-0.05, -0.01, 1.24]]}, {"site": "Ag2", "mean": 1.05, "tensor": [[0.94, -0.3, -0.11], [-0.35, 0.72, 0.08], [0.04, -0.07, 1.51]]}, {"site": "Sr", "mean": 2.75, "tensor": [[2.74, 0.16, -0.18], [0.17, 2.82, 0.07], [-0.16, 0.08, 2.68]]}, {"site": "Sn", "mean": 3.09, "tensor": [[3.06, 0.15, 0.26], [0.14, 3.11, -0.11], [0.26, -0.1, 3.11]]}, {"site": "Se", "mean": -1.84, "tensor": [[-1.43, -0.08, -0.13], [-0.03, -1.78, 0.04], [-0.01, -0.1, -2.32]]}, {"site": "S1", "mean": -2.09, "tensor": [[-2.5, 0.24, 0.19], [0.28, -1.94, 0.04], [-0.04, 0.14, -1.83]]}, {"site": "S2", "mean": -2.02, "tensor": [[-1.87, -0.14, 0], [-0.16, -1.6, 0.19], [0.18, 0.15, -2.59]]}, {"site": "S3", "mean": -2.08, "tensor": [[-2.07, 0.39, -0.14], [0.33, -2.39, -0.22], [-0.21, -0.1, -1.79]]}]}, "ground_state": {"method": "r²SCAN+rVV10", "program": "dft", "energy_above_hull_meV_per_atom": 29, "magnetic_order": "none"}, "notes_on_the_results": {"notes": ["Where the gap without exact exchange is narrow or closed, as it is here, HSE06's electronic permittivity can be far off."]}, "run_times": {"this_property": ["HSE06 single point (8 atoms, 4×4×4 k-mesh): 31 s on 16 vCPUs (Intel Xeon).", "HSE06 DFPT permittivity and Born charges with their ground state (8 atoms, 4×4×4 k-mesh, further k-points of its own for the field's response): 2.0 min on 32 vCPUs (AMD EPYC).", "Together these used 74 vCPU-minutes."]}}